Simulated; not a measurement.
{"formula": "Y3ScO6", "space_group": "Ia-3", "property": "point defect", "of": {"defect": "Mg on Sc's site"}, "method": {"name": "DD-RSH-CAM supercell at one k-point, with the atoms held where r²SCAN left them after a search in PBEsol, and corrected for its size", "program": "VASP 6.6.1, with our DFT code for the band gap and the permittivities, and pydefect 0.10.1 for the correction", "known_error": "Four deep acceptors' levels were 0.4 to 1.2 eV deeper than measured."}, "notes": ["VASP then ran DD-RSH-CAM on four of the defect's structures and on the perfect cell, with the atoms held. Those are the states that were stable in r²SCAN or might become so, and the hybrid hasn't tested any other charge. The valence-band top is the perfect cell's highest level, moved by r²SCAN's step from its k-point to the true top, and the gap of 6.7 eV is DD-RSH-CAM's by our DFT code. DD-RSH-CAM's share of exact exchange falls from 100% at short range to 26% at long range, which is the inverse of the crystal's electronic permittivity, and is half way between at 0.3 Å.", "This Mg has no valence electron left to give once the defect's charge is −1, so at +1 the further holes are on the host's atoms. Only the nearest neighbours are listed, so longer bonds may be left out.", "In our tests on nine oxides of Zn, Cd or main-group metals, DD-RSH-CAM's gap was always wider than the measured one, by 0.7 eV on average. So this gap may be too wide, and levels may lie nearer one edge or both than is given.", "The remaining notes are on the crystal's structure and ground state.", "The gap in r²SCAN is typically 20 to 30% too narrow, by our tests."], "caution": "Some of these results are doubtful; see the notes after them.", "structure": {"cell": {"a": 10.421}, "sites": [["Y", "24d", 0.2856, 0, 0.25], ["Sc", "8a", 0, 0, 0], ["O", "48e", 0.0921, 0.1357, 0.6277]], "relaxed_in": "r²SCAN", "starting_structure": "an ordered model of a disordered alloy, made by putting other elements into a structure from the Materials Project or the Crystallography Open Database and relaxing it with the learned potential PET-OMat"}, "values": {"host_band_gap_eV": 6.72, "stable_charges": [1, -1], "transition_levels": [{"charges": "+1/-1", "above_valence_band_eV": 1.84, "below_conduction_band_eV": 4.89}]}, "ground_state": {"method": "r²SCAN", "program": "our DFT code", "energy_above_hull_meV_per_atom": 29, "magnetic_order": "none"}, "notes_on_the_results": {"notes": ["Charges from +3 to −1 were calculated, in a supercell of 80 atoms whose images lie 10.4 Å apart. There, at one mean-value k-point, away from Γ, VASP relaxed 14 defect structures with PBEsol, and then, with r²SCAN, the best at each charge that the defect held. A relaxation stops, often at its first step in the second functional, once it is predicted to gain under 4 meV more in the first or 8 meV in the second, and that gain is counted. One that runs out of steps may have up to 50 meV left. The size correction (after Kumagai and Oba) uses a static permittivity of 14.5.", "As the Fermi level rises through the gap, the defect's charge goes from +1 to −1. (+1/−1) lies 1.84 eV above the valence-band top and 4.89 eV below the conduction-band bottom. It takes more than one electron at once (negative U), and there the charge 0 lies 0.13 eV higher.", "Counting from the valence-band top, the study from r²SCAN's energies, in HSE06's gap of 5.4 eV, has (+1/0) unsettled at 0.37 eV; (0/−1) at 1.02 eV. That puts (0/−1) 4.35 eV below HSE06's conduction-band bottom. That study's energy at a charge of 0 isn't plain r²SCAN's, whose self-interaction tends to spread a carrier. The trapped hole's energy is taken from its orbital, as calculated in the same structure without that carrier.", "At a charge of −1, it has 6 O at 2.20 to 2.24 Å, where Sc had 6 O at 2.17 Å. At a charge of +1, it has 6 O at 2.02 to 2.29 Å, where Sc had 6 O at 2.17 Å, and lies 0.3 Å off the site, and two O have formed a bond of 1.56 Å.", "At a charge of +1, DD-RSH-CAM leaves a force of 1.6 eV/Å, net of any in the perfect cell, on an atom, so that state might gain up to some tenths of an eV by relaxing. With self-interaction taken out, the study in r²SCAN traps a hole 1.02 eV from the valence-band top, at a charge of 0. Methods can differ by half an eV or more on such a carrier, even on one structure.", "The remaining notes are on the crystal's structure and ground state.", "The crystal lies 29 meV per atom above another structure of this formula, one built by analogy with a form of Ho₃ScO₆, in space group R-3."]}, "run_times": {"this_property": ["Our DFT code, r²SCAN DFPT permittivity and Born charges with their ground state (40 atoms, 3×3×3 k-mesh, further k-points of its own for the field's response): 36 s on 16 vCPUs (AMD EPYC).", "Our DFT code, RPA@r²SCAN dielectric matrix at one q-point with its ground state (40 atoms, 1 k-point, 2,361 empty bands, 100 eV screening cutoff): 55 s on 16 vCPUs (AMD EPYC).", "Our DFT code, DD-RSH-CAM single point (40 atoms, 2×2×2 k-mesh): 84 s on 16 vCPUs (AMD EPYC).", "Our DFT code, DD-RSH-CAM's screened stand-in single point with band energies (40 atoms, 2×2×2 k-mesh, bands at 1 k-point): 2.3 min on 16 vCPUs (AMD EPYC).", "Our DFT code, r²SCAN single point (40 atoms, 3×3×3 k-mesh): 14 s on 4 vCPUs (Intel Xeon).", "Our DFT code, HSE06 single point with band energies (40 atoms, 2×2×2 k-mesh, bands at 1 k-point): 62 s on 16 vCPUs (AMD EPYC).", "Our DFT code, r²SCAN single point with band energies (40 atoms, 32 k-points, bands at 4 k-points): 19 s on 4 vCPUs (Intel Xeon).", "Our DFT code, r²SCAN DFPT Γ-point phonons, permittivity and Born charges with their ground state (40 atoms, 3×3×3 k-mesh, further k-points of its own for the field's response): 97 s on 16 vCPUs (AMD EPYC).", "pydefect, finite-size charge corrections, 21 runs: 2 to 4 s each on 4 vCPUs, summing to 49 s.", "Its runs, timed or not, include those on the perfect crystal, and the semilocal search for the defect's structures."]}}